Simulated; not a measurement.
{"property": "core-level binding energies and their shifts (XPS)", "surface": "bare amorphous Al₂O₃", "species": "H2O (water), after a reaction on the surface. It is split into OH (bonded to the surface's Al) and H (bonded to the surface's O). Within the adsorbate 1 O–H bond opened. Within the slab 1 Al–O bond opened and 1 Al–O bond formed.", "structure_from": "r²SCAN+rVV10 in our DFT code relaxed it, after a search with a learned potential. That search was for the whole adsorbate and met this product on the way, so other products may lie lower, and the barrier to it wasn't calculated. In that functional it lies at -2.18 eV from the clean slab and the free adsorbate.", "series": ["Core levels of the products of the adsorption of the hydrides of C, N, O and F on bare amorphous Al₂O₃, changing the element", "Core levels of the products of the adsorption of water and the alcohols, ROH, on bare amorphous Al₂O₃, changing the group R", "Core levels of the products of the adsorption of OHx on bare amorphous Al₂O₃, changing the number of H", "Core levels of the products of the adsorption of oxidants on bare amorphous Al₂O₃, changing the oxidant", "Core levels of the products of the adsorption of H2O on bare Al₂O₃, changing its form and face", "Core levels of the products of the adsorption of H2O on amorphous Al₂O₃, changing how the surface is ended"], "slab": "The slab was cut from a glass that the learned potential PET-MAD-S 1.6 quenched from the melt, and that r²SCAN+rVV10 relaxed to zero stress. Its lower part is held, and carries three split water molecules. That potential placed the water, and annealed the slab, and r²SCAN+rVV10 then chose among several forms. Here its cell has 36 Al, 58 O and 8 H in all, on 1.11 nm², which makes 0.90 of the added species per nm². This is one patch of 1.1 nm² of one glass, whose sites differ from each other and from other patches'.", "definition": "A binding energy is the energy that takes one electron out of that atom's core shell, with the other electrons relaxed and the nuclei held, as in the main line of an X-ray photoelectron spectrum (XPS). It counts from the clean face's vacuum level, with the substrate's own lines held where they are on the clean face, as spectra are aligned in practice. A measured spectrum counts from the sample's Fermi level, and so lies several eV lower, so it's the distances between the lines here, the substrate's included, that compare with one. A shift is this line less the other, so that a positive one is a higher binding energy. Its initial-state part is the change in the depth of the shell's Kohn–Sham level without a hole, and its final-state part is the rest, which is negative where the hole is better screened. Satellites, multiplets and vibrations are left out.", "method": "Plane-wave PAW DFT in VASP 6.6.1, in r²SCAN, HSE06 and PBEsol, all on that one structure, with a cutoff of 450 eV, real-space projectors, Gaussian smearing of 0.05 eV, the Γ point, and the Coulomb kernel cut off across the vacuum. The PAW files are Al_GW, O and H. Each energy is the difference of two self-consistent total energies, with and without the hole (ΔSCF). The hole is spherical and has no spin, and the rest of the core is frozen. The runs have no spin. The electron leaves the slab. Our own classical correction turns the thin slab, with a hole in every cell, into a thick solid with one hole. It treats the hole as a charge in a layered dielectric (after Komsa and Pasquarello, Phys. Rev. Lett. 110, 095505, 2013), whose permittivity is the slab's own answer to a field in r²SCAN. With a hole the bands' fillings are held, with few or no empty bands, so VASP's warnings of too few bands and of their order are expected. The energy is minimised until a step gains under 3 meV, or for at most 16 steps (twice, if those still gain over 30), in PBEsol from the ground state's orbitals, and then in each other functional from the last one's. That aims at the state which grows out of the ground state, though where the hole pulls an empty level down, electrons can drift into it. Charges are Bader's, from critic2, and count the hole's own. They're only a rough guide to a shift, since a hole makes its atom's basin swell, and the border between two atoms of one element moves easily. So a species' gain of Bader electrons overstates what the hole draws from the slab, most of all where its atom is bonded to the surface. A bond here is a distance within about 0.4 Å of the sum of two covalent radii.", "scale": "The calculation gives only differences, so each functional is made to match one measured line of each element, which no shift depends on: O 1s at 539.9 eV in H2O gas (as given by Ozaki et al., 2016); Al 2p3/2 at 72.7 eV from the Fermi level in aluminium (as given by Preobrajenski et al., 2021), with HSE06 made to match r²SCAN on AlCl3 gas instead. ", "known_errors": "Our lab check was on OH, water and small molecules on oxides, half of them on TiO₂. r²SCAN missed 14 measured shifts between two lines of one element in one sample by 0.30 eV on average, or 11% of their mean size (HSE06 by 0.31 eV and PBEsol by 0.29 eV), and by 1.1 at most, and had the right sign in 14 of the 14 of 0.2 eV or more. It missed 4 distances between lines of unlike elements by 0.34 eV on average, or 0.16% (HSE06 by 0.26 eV and PBEsol by 0.53 eV), and by 0.5 at most. That met our own marks. The scale of Al is set in a metallic crystal, and carries over to other materials less well. On such scales r²SCAN's binding energies of gases were off from measurements by -0.1 to +0.1 eV for Sn, -1.2 to -0.3 eV for Ti, -1.1 to -0.3 eV for Cr, +0.3 to +0.4 eV for Fe and +0.2 to +0.9 eV for Co (at most 0.3%), and no other element was tested. A distance between such a line and another element's has that error too, and shifts between like compounds should be surer. On the molecules by which we chose the PAW files, r²SCAN's shifts differed on average from those of all-electron PySCF, whose whole core relaxes, by 0.03 eV for O (2%; 8 molecules; 0.05 eV in the final-state part alone) and 0.15 eV for Al (6%; 6 molecules; 0.09 eV in the final-state part alone). In tests on a few insulators and semiconductors, a line moved by 0.03 eV on average and 0.16 at most with the holes twice as far apart, at the same coverage (21 holes, in PBEsol); by 0.03 eV on average and 0.10 at most with a thicker slab (9 holes, in PBEsol); by 0.01 eV on average and 0.08 at most with a finer k-mesh (15 holes, in PBEsol); by 0.03 eV on average and 0.13 at most with a cutoff of 600 eV and exact projectors (9 holes, in r²SCAN). Between our thin slabs of one compound, the distance of the substrate's own lines from each other varies by up to about 0.4 eV (0.7 in SrTiO₃). No shift of a surface species from a free molecule was checked against measurements, and such a one also has the error of the face's vacuum level. The lines are for this coverage, and include the field of the species in the other cells. In three PBEsol tests outside metals, a quarter of the coverage moved a line by 0.14 to 0.37 eV, or 14 to 27% of the species' change to the vacuum level. A line also depends on its structure: bonds 0.02 Å shorter moved one molecule's Hf 4f by 0.22 eV.", "not_calculated": "The lines of 1 further sort of atom in or beside the species.", "substrate": {"about": "Its own lines are of a hole on one atom near the clean slab's middle, which is only 4 Å under its outermost atoms, moved by their initial-state shifts to the mean of that element's atoms there.", "binding_energy_eV": {"Al 2p3/2": {"r²SCAN": 80.01, "HSE06": 79.96, "PBEsol": 79.77}, "O 1s": {"r²SCAN": 536.87, "HSE06": 536.83, "PBEsol": 536.89}}, "standard_deviation_of_those_atoms'_levels_in_r²SCAN_eV": {"Al": 0.31, "O": 0.49}, "electronic_permittivity_in_the_slab's_middle_in_r²SCAN": 2.8, "change_of_the_vacuum_level_from_the_clean_face's_in_r²SCAN_eV": -0.22}, "lines": [{"line": "O 1s", "atom": "O1", "which_is": "O in OH, bonded to H, and to Al of the surface", "atoms_like_it_with_itself": 1, "bond_lengths_ang": {"H": [0.96], "surface Al": [1.73]}, "hydrogen_bonds": ["accepted from O, 1.62 Å from the H"], "height_over_the_clean_face's_outermost_heavy_atom_ang": 0.8, "binding_energy_eV": {"r²SCAN": 537.89, "HSE06": 537.84, "PBEsol": 537.93}, "shifts": [{"from": "the substrate's own line", "eV": {"r²SCAN": 1.02, "HSE06": 1.02, "PBEsol": 1.04}, "initial-state_part_in_r²SCAN_eV": 0.0, "final-state_part_in_r²SCAN_eV": 1.02}, {"from": "free H2O's O bonded to 2 H", "eV": {"r²SCAN": -2.01, "HSE06": -2.06, "PBEsol": -1.97}, "initial-state_part_in_r²SCAN_eV": 0.07, "final-state_part_in_r²SCAN_eV": -2.08}], "in_r²SCAN": {"bader_charge_without_and_with_the_hole_e": [-1.41, null], "species'_gain_of_bader_electrons_with_the_hole": 0.17, "correction_for_the_hole's_images_already_included_eV": 2.89}}, {"line": "Al 2p3/2", "atom": "Al2", "which_is": "surface Al bonded to 3 O, and to O of the species", "atoms_like_it_with_itself": 1, "bond_lengths_ang": {"O": [1.68, 1.8, 1.89], "species O": [1.73]}, "height_over_the_clean_face's_outermost_heavy_atom_ang": -0.6, "binding_energy_eV": {"r²SCAN": 80.17, "HSE06": 80.13, "PBEsol": 79.99}, "shifts": [{"from": "the substrate's own line", "eV": {"r²SCAN": 0.16, "HSE06": 0.16, "PBEsol": 0.22}, "initial-state_part_in_r²SCAN_eV": -0.27, "final-state_part_in_r²SCAN_eV": 0.43}], "in_r²SCAN": {"bader_charge_without_and_with_the_hole_e": [2.48, 2.97], "correction_for_the_hole's_images_already_included_eV": 2.67}}, {"line": "O 1s", "atom": "O3", "which_is": "surface O bonded to H and 2 Al", "atoms_like_it_with_itself": 1, "bond_lengths_ang": {"H": [1.0], "Al": [1.8, 1.86]}, "hydrogen_bonds": ["donated to O, 1.62 Å from the H"], "height_over_the_clean_face's_outermost_heavy_atom_ang": -0.2, "binding_energy_eV": {"r²SCAN": 537.78, "HSE06": 537.75, "PBEsol": 537.78}, "shifts": [{"from": "the substrate's own line", "eV": {"r²SCAN": 0.91, "HSE06": 0.93, "PBEsol": 0.89}, "initial-state_part_in_r²SCAN_eV": 0.28, "final-state_part_in_r²SCAN_eV": 0.63}], "in_r²SCAN": {"bader_charge_without_and_with_the_hole_e": [-1.55, -0.89], "correction_for_the_hole's_images_already_included_eV": 2.7}}, {"line": "O 1s", "atom": "O4", "which_is": "surface O bonded to 3 Al", "atoms_like_it_with_itself": 1, "bond_lengths_ang": {"Al": [1.8, 1.86, 1.96]}, "height_over_the_clean_face's_outermost_heavy_atom_ang": -3.2, "binding_energy_eV": {"r²SCAN": 537.07, "HSE06": 537.03, "PBEsol": 537.08}, "shifts": [{"from": "the substrate's own line", "eV": {"r²SCAN": 0.2, "HSE06": 0.21, "PBEsol": 0.19}, "initial-state_part_in_r²SCAN_eV": 0.43, "final-state_part_in_r²SCAN_eV": -0.23}], "in_r²SCAN": {"bader_charge_without_and_with_the_hole_e": [-1.68, -0.97], "correction_for_the_hole's_images_already_included_eV": 2.44}}, {"line": "O 1s", "atom": "O5", "which_is": "surface O bonded to 2 Al", "atoms_like_it_with_itself": 1, "bond_lengths_ang": {"Al": [1.69, 1.7]}, "height_over_the_clean_face's_outermost_heavy_atom_ang": -3.7, "binding_energy_eV": {"r²SCAN": 535.55, "HSE06": 535.48, "PBEsol": 535.62}, "shifts": [{"from": "the substrate's own line", "eV": {"r²SCAN": -1.32, "HSE06": -1.34, "PBEsol": -1.27}, "initial-state_part_in_r²SCAN_eV": -1.27, "final-state_part_in_r²SCAN_eV": -0.05}], "in_r²SCAN": {"bader_charge_without_and_with_the_hole_e": [-1.63, -0.9], "correction_for_the_hole's_images_already_included_eV": 2.41}}], "agreement_of_the_functionals": {"shifts_whose_sign_they_agree_on": 6, "shifts_whose_sign_they_disagree_on": 0, "their_mean_span": "0.05 eV, or 5% of the shifts' mean size"}, "clean_face's_top_atoms'_binding_energies_in_r²SCAN_eV": ["O bonded to 3 Al, 0.7 Å deep: 536.45", "O bonded to 3 Al, 1.3 Å deep: 537.56", "Al bonded to 4 O, 1.8 Å deep: 80.06", "O bonded to 2 Al, 1.2 Å deep: 535.84", "O bonded to 2 Al, 0.9 Å deep: 536.95", "Al bonded to 5 O, 0.9 Å deep: 79.80", "Al bonded to 5 O, 2.2 Å deep: 80.39", "Al bonded to 3 O, 0.5 Å deep: 79.98"], "structure": {"about": "In Å, with z along the outward normal. The atoms with lines are numbered, and the rest of the species and the slab's nearest atoms follow.", "cell_ang": [[10.363, 0.0, 0.0], [-0.074, 10.699, 0.0], [0.0, 0.0, 22.0]], "atoms": ["O1 0.00 0.00 0.00", "Al2 -0.23 1.02 -1.38", "O3 0.70 -2.30 -1.00", "O4 2.36 -1.61 -3.98", "O5 -1.06 1.78 -4.45", "H 0.47 0.31 0.77", "H 0.41 -1.48 -0.50", "O 0.25 2.63 -1.23", "Al -0.28 3.23 -4.83", "Al -2.35 0.97 -5.19", "Al 1.80 0.10 -3.89", "O -1.88 0.76 -2.07", "Al 2.12 -2.01 -2.07", "Al 4.03 -1.88 -4.75", "Al -0.52 -3.41 -1.85", "O 0.43 -0.06 -2.78", "Al -1.28 -0.57 -3.11", "O 0.42 -3.25 -3.40", "O 0.44 -4.88 -1.53", "O -1.67 -1.98 -2.14", "Al 0.62 -3.25 -5.15", "O 1.71 0.43 -5.60", "O 4.84 -0.57 -3.95", "O -1.95 -0.76 -4.73", "O 2.84 -3.61 -2.17", "O -0.73 4.29 -3.43", "O -3.79 1.46 -4.27", "O 3.34 -1.00 -1.47", "O 1.47 2.90 -4.68", "O -2.29 1.25 -6.88"]}, "run_times": ["the ground state of a slab in VASP, in PBEsol and then r²SCAN and then HSE06, with its answer to a field (102 atoms): 507 s on 16 vCPUs (AMD EPYC).", "a core hole of a slab in VASP, in PBEsol and then r²SCAN and then HSE06, 5 runs (102 atoms): 282 to 414 s each on 16 vCPUs (AMD EPYC, Intel Xeon)."]}